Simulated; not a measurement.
{"formula": "Ag2VO2(AsO4)", "space_group": "P-1", "property": "point defect", "of": {"defect": "Ag vacancy", "site": ["Ag", "2i", 0.1098, 0.3851, 0.2106]}, "method": {"name": "r²SCAN supercell at one k-point, searched from several starting structures in PBEsol, corrected for its size, and set against HSE06's band edges", "program": "VASP 6.6.1, with our DFT code for the band edges and the permittivity, and pydefect 0.10.1 for the correction", "known_error": "This sort of defect wasn't checked systematically, but donors' levels deeper than 0.1 eV were 0.4 eV from measured ones on average, and anion vacancies' 0.6 eV, and localised holes were up to 0.8 eV too deep; formation energies were 0.5 eV off for Schottky and Frenkel pairs, nearly all in halides, and a like calculation of neutral oxygen vacancies was 0.8 eV off."}, "notes": ["Charges from +1 to −1 were calculated, in a supercell of 100 atoms whose images lie 9.8 Å apart. There, at one mean-value k-point, away from Γ, VASP relaxed eleven defect structures with PBEsol, and then, with r²SCAN, the best at each charge that the defect held. A relaxation stops, often at its first step in the second functional, once it is predicted to gain under 4 meV more in the first or 8 meV in the second, and that gain is counted. One that runs out of steps may have up to 50 meV left. The size correction (after Kumagai and Oba) uses a static permittivity of 9 to 27 by axis. Of two sites it is on the one that is lowest at a charge of −1, by 0.02 eV in PBEsol. Its other charges were started only there, and on another site its levels may differ.", "In such a compound of V, HSE06's gap may be too wide as well as too narrow, and the levels' depths err with it. The edges' error also passes into the formation energies of charged states, and of those with a shallow or localised carrier.", "The remaining notes are on the crystal's structure and ground state.", "r²SCAN puts Cu's and Ag's filled d levels too high, so such a compound's gap is typically 0.8 to 1.5 eV too narrow, and can close."], "caution": "Some of these results are doubtful; see the notes after them.", "structure": {"cell": {"a": 6.424, "b": 6.376, "c": 7.098, "alpha": 92.69, "beta": 115.85, "gamma": 89.47}, "sites": [["Ag", "2i", 0.1098, 0.3851, 0.2106], ["Ag", "2i", 0.3136, 0.5956, 0.6514], ["V", "2i", 0.1196, 0.08, 0.7296], ["As", "2i", 0.3461, 0.8504, 0.1906], ["O", "2i", 0.0022, 0.7952, 0.4999], ["O", "2i", 0.1653, 0.9966, 0.2579], ["O", "2i", 0.2103, 0.2685, 0.9083], ["O", "2i", 0.2259, 0.8114, 0.926], ["O", "2i", 0.3963, 0.6191, 0.3075], ["O", "2i", 0.4075, 0.0053, 0.7201]], "relaxed_in": "r²SCAN", "starting_structure": "a calculated one from the Materials Project"}, "values": {"host_band_gap_eV": 2.91, "stable_charges": [0, -1], "further_charges_may_be_stable": true, "transition_levels": [{"charges": "0/-1", "above_valence_band_eV": 0.85, "below_conduction_band_eV": 2.06, "kind": "hole localised at the defect"}], "formation_energy_with_fermi_level_at_valence_band_top_eV": {"0": 1.19, "-1": 2.04}, "formation_energy_with_fermi_level_in_mid_gap_eV": 0.59, "growth_for_these_energies": {"favours_the_defect": "most", "chemical_potentials_from_elements_at_0_K_eV": {"Ag": -0.01}, "in_equilibrium_with": ["O₂ gas at 1000 K and 1 bar", "solid AgAsO₃ from the Materials Project", "solid Ag₃AsO₄ (structure by analogy)"]}, "opposite_growth": {"chemical_potentials_from_elements_at_0_K_eV": {"Ag": 0.0}, "in_equilibrium_with": ["elemental Ag"], "adds_to_formation_energy_eV": 0.01}, "unpaired_electrons": {"0": 1, "-1": 0}, "capture_of_a_carrier": {"charge_before": 0, "captures": "electron", "zero_phonon_line_eV": 2.06, "relaxation_energy_eV": 0.49, "mean_phonon_energy_meV": 60, "huang_rhys_factor": null, "classical_barrier_to_nonradiative_capture_eV": 1.27, "emission_peak_if_radiative_eV": 1.57, "emission_width_at_300_K_eV": 0.44}}, "ground_state": {"method": "r²SCAN", "program": "our DFT code", "energy_above_hull_meV_per_atom": 1, "magnetic_order": "none"}, "notes_on_the_results": {"notes": ["Aligned by the mean electrostatic potential, HSE06's valence-band top lies 0.77 eV below r²SCAN's, and its conduction-band bottom 0.49 eV above r²SCAN's, whose gap is 1.65 eV with the supercell's settings. Unless it is said below, a deep level stays put while those edges move, so its depth changes by that edge's shift.", "At the level (0/−1) the hole is localised on a single Ag (one with 3 O neighbours). Its energy is taken from the orbital that it empties, in the distorted cell with that orbital filled, since r²SCAN would spread it out, and moves with the valence-band top from r²SCAN to HSE06. It isn't known whether the defect can turn positive, since no starting structure put a second hole into the first one's distortion.", "At a charge of −1, its 4 nearest O (at first 2.22 to 2.57 Å away) move by under 0.05 Å on average. At a charge of 0 the defect has the localised hole. 58% of its orbital is on one Ag, with 12% in all on two O nearby. The Ag's 3 bonds to O, of 2.20 to 2.46 Å, shorten by between 0.05 and 0.21 Å. The Ag moves 0.44 Å out of the plane of those three.", "At a charge of 0 the defect can capture an electron from the conduction-band bottom, which frees 2.06 eV. The atoms then move, by 7.7 amu^½ Å in mass-weighted distance, and give 0.49 eV to phonons, so the emission peaks at 1.57 eV. Of that relaxation, 0.21 eV is the correction for the cell's size, mostly for the ions' polarisation beyond it. The motion and its forces are only those within the cell. By the forces that set off that motion, the phonons' mean energy is 60 meV, and so the Huang–Rhys factor is 8.1. That makes the band 0.40 eV wide at half its height in the cold, and 0.44 eV at 300 K. The two states' parabolas cross 1.3 eV up, which is the classical barrier to capture without light. Any error in HSE06's gap passes into these energies. Stiff modes rule the phonons' mean energy, and far softer ones the atoms' motion, so that Huang–Rhys factor can't be trusted. The electron is taken from its band's edge, though by this method it first traps itself in this crystal, by 0.31 eV, which would lower the zero-phonon line by as much. In our tests in GaN, this method's emission peaks were 0.15 to 0.9 eV too low.", "By this method a hole also traps itself in the perfect crystal, by 0.36 eV, so no more than the rest of its depth binds it to the defect.", "O₂ is taken as no richer than at 1000 K and 1 bar, and all else is at 0 K. With the Fermi level less than 0.86 eV below the conduction-band bottom its energy is below zero, so it would form until it had pushed the Fermi level back.", "The remaining notes are on the crystal's structure and ground state.", "The crystal's relaxation moved far from the starting structure."]}, "run_times": {"this_property": ["Our DFT code, r²SCAN single point (20 atoms, 36 k-points): 11 s on 4 vCPUs (AMD EPYC).", "Our DFT code, HSE06 single point with band energies (20 atoms, 36 k-points, bands at 8 k-points): 3.4 min on 16 vCPUs (AMD EPYC).", "Our DFT code, r²SCAN single point with band energies (20 atoms, 72 k-points, bands at 4 k-points): 10 s on 16 vCPUs (AMD EPYC).", "Our DFT code, r²SCAN DFPT Γ-point phonons, permittivity and Born charges with their ground state (20 atoms, 72 k-points, further k-points of its own for the field's response): 2.2 min on 16 vCPUs (AMD EPYC).", "Our DFT code, r²SCAN DFPT Γ-point phonons with their ground state (20 atoms, 240 k-points): 4.2 min on 16 vCPUs (AMD EPYC).", "pydefect, finite-size charge corrections, 17 runs: 2 to 5 s each on 4 vCPUs (AMD EPYC), summing to 47 s.", "Its runs, timed or not, include those on the perfect crystal, and any on an element, but not those behind its hull of competing phases."]}}